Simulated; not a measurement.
{"series": "Au in the voids of amorphous equal alloys of Ta", "what_changes": "the other metal", "about": "These values are gathered from the members' own records, and the series may have further members that aren't given here. A pair of members is compared in the methods that have both. The methods disagree on it if two put it in opposite orders, each by more than any stated margin, and it's otherwise too close to tell if one is within that margin. Signs are counted likewise. A percentage is null where the mean size is within the margin. Agreement between methods doesn't show that they're right.", "quantities": [{"quantity": "the mean solution energy of an extra atom that was put into a void, against its element, in eV", "methods_and_checks": ["Plane-wave PAW DFT, on paths that a learned potential proposed, in cells of 100 to 120 atoms that learned potentials quenched. The other methods are single points on them, and PBEsol's and RPBE's are scaled to their own volumes. This missed its check. In 16 scored cases in glasses of metals alone, the main method's mean barrier was on average 48% from the measured activation energy of diffusion (Hahn et al., 1987; Dörner and Mehrer, 1991; Sharma et al., 1994; Faupel et al., 2003; Rigoni et al., 2024), and too low in all, where our mark was 20%. So these single hops' barriers and rates shouldn't be taken for those of long-range diffusion. Changes between guests in one glass were off by a mean of 0.18 eV, or 65% of their measured size, and 8 of the 8 over 0.3 eV had the right sign. Ag's mean barrier in CuZr was 32% over a doubtful measurement that we had set aside beforehand. No solution energy was checked. Sites differ, so in nitrides and carbides a case's mean solution energy has a standard error of about 0.24 eV (34% of its typical size), and its mean barrier one of 0.23 eV (18%). In other hosts those are 0.16 eV (26%) and 0.18 eV (16%)."], "members": [{"member": "amorphous Co₅₀Ta₅₀"}, {"member": "amorphous Ni₅₀Ta₅₀", "note": "In 5 of 6 places it took a host atom's site. Its record has doubts on 1 of 6 places.", "r²SCAN": 0.48, "PBEsol": 0.39, "RPBE": 0.47}, {"member": "amorphous Cu₅₀Ta₅₀", "note": "In 5 of 6 places it took a host atom's site.", "r²SCAN": 0.26, "PBEsol": 0.22, "RPBE": 0.3}, {"member": "amorphous Ru₅₀Ta₅₀", "note": "In 4 of 6 places it took a host atom's site.", "r²SCAN": 0.57, "PBEsol": 0.44, "RPBE": 0.54}]}, {"quantity": "the mean barrier of the lowest single hop that was found from where it came to rest, in eV", "methods_and_checks": ["Plane-wave PAW DFT, on paths that a learned potential proposed, in cells of 100 to 120 atoms that learned potentials quenched. The other methods are single points on them, and PBEsol's and RPBE's are scaled to their own volumes. This missed its check. In 16 scored cases in glasses of metals alone, the main method's mean barrier was on average 48% from the measured activation energy of diffusion (Hahn et al., 1987; Dörner and Mehrer, 1991; Sharma et al., 1994; Faupel et al., 2003; Rigoni et al., 2024), and too low in all, where our mark was 20%. So these single hops' barriers and rates shouldn't be taken for those of long-range diffusion. Changes between guests in one glass were off by a mean of 0.18 eV, or 65% of their measured size, and 8 of the 8 over 0.3 eV had the right sign. Ag's mean barrier in CuZr was 32% over a doubtful measurement that we had set aside beforehand. No solution energy was checked. Sites differ, so in nitrides and carbides a case's mean solution energy has a standard error of about 0.24 eV (34% of its typical size), and its mean barrier one of 0.23 eV (18%). In other hosts those are 0.16 eV (26%) and 0.18 eV (16%)."], "members": [{"member": "amorphous Co₅₀Ta₅₀"}, {"member": "amorphous Ni₅₀Ta₅₀", "note": "In 5 of 6 places it took a host atom's site. Its record has doubts on 1 of 6 places.", "r²SCAN": 2.15, "PBEsol": 2.15, "RPBE": 1.94}, {"member": "amorphous Cu₅₀Ta₅₀", "note": "In 5 of 6 places it took a host atom's site.", "r²SCAN": 1.38, "PBEsol": 1.36, "RPBE": 1.25}, {"member": "amorphous Ru₅₀Ta₅₀", "note": "In 4 of 6 places it took a host atom's site.", "r²SCAN": 1.36, "PBEsol": 1.39, "RPBE": 1.27}]}, {"quantity": "the mean energy at that hop's top, against the guest's element, in eV", "methods_and_checks": ["Plane-wave PAW DFT, on paths that a learned potential proposed, in cells of 100 to 120 atoms that learned potentials quenched. The other methods are single points on them, and PBEsol's and RPBE's are scaled to their own volumes. This missed its check. In 16 scored cases in glasses of metals alone, the main method's mean barrier was on average 48% from the measured activation energy of diffusion (Hahn et al., 1987; Dörner and Mehrer, 1991; Sharma et al., 1994; Faupel et al., 2003; Rigoni et al., 2024), and too low in all, where our mark was 20%. So these single hops' barriers and rates shouldn't be taken for those of long-range diffusion. Changes between guests in one glass were off by a mean of 0.18 eV, or 65% of their measured size, and 8 of the 8 over 0.3 eV had the right sign. Ag's mean barrier in CuZr was 32% over a doubtful measurement that we had set aside beforehand. No solution energy was checked. Sites differ, so in nitrides and carbides a case's mean solution energy has a standard error of about 0.24 eV (34% of its typical size), and its mean barrier one of 0.23 eV (18%). In other hosts those are 0.16 eV (26%) and 0.18 eV (16%)."], "members": [{"member": "amorphous Co₅₀Ta₅₀"}, {"member": "amorphous Ni₅₀Ta₅₀", "note": "In 5 of 6 places it took a host atom's site. Its record has doubts on 1 of 6 places.", "r²SCAN": 2.63, "PBEsol": 2.54, "RPBE": 2.41}, {"member": "amorphous Cu₅₀Ta₅₀", "note": "In 5 of 6 places it took a host atom's site.", "r²SCAN": 1.64, "PBEsol": 1.58, "RPBE": 1.55}, {"member": "amorphous Ru₅₀Ta₅₀", "note": "In 4 of 6 places it took a host atom's site.", "r²SCAN": 1.93, "PBEsol": 1.83, "RPBE": 1.81}]}]}